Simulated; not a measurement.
{"formula": "Ni3TeO6", "space_group": "R-3", "property": "magnetic ground state among collinear orders", "method": {"name": "r²SCAN+U (U = 2.4 eV on Ni)", "program": "dft", "known_error": "On oxides and halides with a U in our tests, it told rightly whether a magnet has a net moment or is an antiferromagnet in 158 of 184, missed measured ordered moments by 0.3 μB on average, and gave an order to 10 of 11 that really have none. Its competing phases and elements may have used any of our builds. Put on one zero, their energies agreed within 0.13 meV per atom in nine of ten, but about one magnetic run in fifty ended in another state."}, "notes": ["The moments are spins alone, and a site's is that within a sphere whose radius is about 0.4 of its atom's shortest bond.", "A label such as O1 counts that element's sites, in the structure's order.", "The values with spin–orbit coupling rest on a further run, with no atom moved and the spins started along c. All the others leave it out.", "In our tests on oxides of divalent Mn or Ni, the gap in r²SCAN with a U was mostly too narrow, by up to 1.8 eV."], "caution": "Some of these results are doubtful; see the notes after them.", "values": {"magnetic_order": "antiferromagnetic", "kind_of_order_is_decided_in_this_method": true, "net_moment_μB_per_formula_unit": 0.0, "site_moments_μB": {"Ni": [1.7, -1.7], "O1": [0.03, -0.03]}, "with_spin_orbit": {"sizes_of_spin_moments_μB": {"Ni": 1.69}}, "without_it_on_the_same_k_points": {"sizes_of_spin_moments_μB": {"Ni": 1.7}}, "list_of_orders": [{"order": "the ground state's order (spins opposed in all of the Ni–Ni pairs at 3.14 Å, 1/3 at 3.20 Å and all at 3.25 Å)", "energy_meV_per_magnetic_atom": -5.3}, {"order": "spins opposed in 1/3 of the Ni–Ni pairs at 3.14 Å, 2/3 at 3.20 Å and 2/3 at 3.25 Å", "energy_meV_per_magnetic_atom": -4.9}, {"order": "spins opposed in 1/3 of the Ni–Ni pairs at 3.14 Å, none at 3.20 Å and 2/3 at 3.25 Å", "energy_meV_per_magnetic_atom": -4.6}, {"order": "spins opposed in none of the Ni–Ni pairs at 3.14 Å, 1/3 at 3.20 Å and all at 3.25 Å", "energy_meV_per_magnetic_atom": -4.6}, {"order": "parallel spins", "energy_meV_per_magnetic_atom": 0}]}, "structure": {"cell": {"a": 8.555, "c": 10.311}, "sites": [["Ni", "18f", 0.0446, 0.2644, 0.2088], ["Te", "3a", 0, 0, 0], ["Te", "3b", 0, 0, 0.5], ["O", "18f", 0.0259, 0.1882, 0.8837], ["O", "18f", 0.0302, 0.2026, 0.3989]], "relaxed_in": "r²SCAN+U (U = 2.4 eV on Ni)", "starting_structure": "a calculated one from the Alexandria database"}, "ground_state": {"method": "r²SCAN+U", "program": "dft", "energy_above_hull_meV_per_atom": 39}, "notes_on_the_results": {"notes": ["By their coarse meshes of k-points, the list's energies can be several meV off.", "The crystal lies 39 meV per atom above another structure of this formula, a measured one (COD 2211031) in space group R3.", "Spins are opposed in all of the Ni–Ni pairs at 3.14 Å and in 1/3 at 3.19 Å.", "This is the lowest state found from 15 collinear starts. The list's distances and energies, per Ni, are from rougher runs with fewer k-points, on the structure relaxed from parallel spins. With the two compared states relaxed and with the full k-points, this state lies 5.4 meV per Ni below parallel spins. The list leaves out further states, from −4.5 up."]}}